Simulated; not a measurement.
{"step": "Al(N(CH3)2)2Cl* → Al(N(CH3)2)Cl* + N(CH3)2*", "face": "RhAl(110)", "about": "Part of a network of reactions for the thermal atomic layer deposition of RhAl on itself. The slab was cut from the crystal at rev-vdW-DF2's lattice (a = 2.990 Å), and is 6.4 Å thick, with its lowest 50% of atoms held and Al and Rh outermost. In rev-vdW-DF2 it had the lowest surface energy of 8 endings of 5 low-index faces that aren't polar, each in its smallest cell, at chemical potentials midway between those of the film's equilibria with its two neighbouring solids. In rev-vdW-DF2's tests of this slab with Cl, CO and an adatom, a finer k-mesh than the energies' moved an energy of adsorption by up to 0.04 eV (2.3%), a wider cell (where the site was the same) by 0.009 eV (0.5%), and more held layers by 0.06 eV (3.7%), where the percentages are of those energies' mean size.", "method": "Plane-wave PAW DFT in our DFT code. rev-vdW-DF2 made the structures and vibrations, from starts that learned potentials proposed, and r²SCAN+rVV10, optB88-vdW and RPBE are single points on those structures. optB88-vdW is close kin to rev-vdW-DF2, so their agreement shows little, and RPBE has no dispersion, so it binds large fragments too weakly. A star marks what is adsorbed. Each fragment is alone in its cell on a clean face, where a film that grows is crowded and rough. Energies are electronic, with no zero-point energy unless they say so. The slab is Al32Rh32, with its lowest 32 atoms held, in a cell of 1.01 nm² by 25 Å, with a dipole correction. Its k-mesh is 2×2 shifted for structures and 3×3 for energies, which are extrapolated from a Gaussian smearing of 0.2 eV. Each energy had a search for lower electronic states. rev-vdW-DF2's also tested for a magnet, and the other methods have spin only where it found one. Wavenumbers are with the slab held still, so by the reduced mass the stretch of a bond to one of its atoms is too low, by up to about half where that atom is much the lighter. Reactants and products are each at their lowest found, and apart, from runs that aren't among those timed here. Free molecules and solids were relaxed in rev-vdW-DF2 too, in cells and meshes of their own, and each method has one cutoff for them and the slab. Atoms count as bonded within 1.22 times the sum of their covalent radii plus 0.1 Å, and hollows of different stacking aren't told apart.", "search": "The learned potential PET-MAD began 18 scans and 40 guesses with the bonds half made, and refined the lowest, which it also tried at 24 other places. Another learned potential climbed from 32 copies of the lowest tops. DFT tried 4 of the lowest paths, and a lower one may exist. Moves between sites and conformers are taken to be faster than the step. One calculator jumped between all these structures, which is the likely cause of any warning on its trajectory's energy.", "known_errors": ["Against 15 barriers of small molecules on Ru, Rh, Ir and NiAl, derived from measurements (three are those of functionals that match molecular beams, one of them RPBE), the mean absolute error was 0.41 eV (46% of the mean size) in rev-vdW-DF2, 0.50 (55%) in r²SCAN+rVV10, 0.35 (39%) in optB88-vdW and 0.16 (18%) in RPBE. On average rev-vdW-DF2 put the 7 from the gas 0.56 eV (77%) too low, the 5 splittings on the surface 0.29 eV (31%) too low and the 3 recombinations 0.28 eV (22%) too high. In rev-vdW-DF2, 29 differences between them of over 0.2 eV (0.87 on average) were 58% off, and 86% had the right sign. So rev-vdW-DF2 missed our pass mark (0.2 eV and 25%, with differences under 50% off and 85% right in sign). RPBE met it. Trends between faces are barely tested. No measured case had a halogen, a precursor or a large ligand, or was on Mo or a silicide.", "In all 26 whole reactions that were checked against tabulated enthalpies (of metal halides, carbonyls and RuO₄), all four methods put the way from the gaseous precursor to the film too far uphill, by a mean 1.6 to 1.9 eV a molecule (47% to 57% of the mean size). Their spread doesn't show this error, and how it's shared among the steps is unknown.", "A random 162 steps were searched again on PET-MAD alone, about three times as hard and from another seed. In rev-vdW-DF2 its top was over 0.1 eV lower (about 14% of a typical barrier) in 24, and that much higher in 11. Only 10 of the lower ones were converged saddles that lead to the products, and those were at most 0.5 eV lower.", "As a test of the program alone, VASP made r²SCAN+rVV10 single points on the same structures for 1099 steps of smaller fragments without spin. Its barriers differed from our DFT code's by a mean 0.004 eV (0.6% of their mean size), and by at most 0.03."], "outcome": "The top is a saddle that was converged on DFT's forces, with a negative curvature along its mode. DFT relaxations from its two sides gave the structures before and after it. Those could stop at 0.05 eV/Å, so either may be a shelf and no true minimum.", "top_above_the_reactants_eV": {"rev-vdW-DF2": 0.69, "r²SCAN+rVV10": 0.7, "optB88-vdW": 0.73, "RPBE": 0.67, "range": "0.06 eV, 9% of their mean size (0.04 eV without RPBE)"}, "top_above_the_free_molecule_eV": {"rev-vdW-DF2": -2.06, "r²SCAN+rVV10": -2.24, "optB88-vdW": -2.17, "RPBE": -0.44, "range": "1.80 eV, 104% of their mean size (0.18 eV without RPBE)", "signs": "agree"}, "reaction_energy_eV": {"rev-vdW-DF2": 0.14, "r²SCAN+rVV10": 0.07, "optB88-vdW": 0.28, "RPBE": 0.14, "range": "0.21 eV, 133% of their mean size (0.21 eV without RPBE)", "signs": "agree"}, "rates": {"about": "By transition-state theory, at kT/h over the highest in free energy of the top and the two sides, with no tunnelling, diffusion or count of equivalent paths. Where two fragments meet, a constant is per site, and is to be multiplied by both coverages. The adsorbate's atoms vibrate harmonically on a rigid slab, with imaginary modes and those under 50 cm⁻¹ raised to that, which understates the entropy of what is loosely bound.", "°C": [200, 300, 400], "forward": {"rev-vdW-DF2_zero_point_change_to_the_top_eV": -0.06, "rev-vdW-DF2_prefactor_over_the_top_at_300_°C_per_s": "1.8e+13", "log10_rate_constant_per_s": {"rev-vdW-DF2": [6.5, 7.7, 8.6], "r²SCAN+rVV10": [6.4, 7.6, 8.5], "optB88-vdW": [6.1, 7.4, 8.3], "RPBE": [6.7, 7.9, 8.8], "range": [0.6, 0.5, 0.5], "range_without_RPBE": [0.4, 0.3, 0.3]}}, "backward": {"rev-vdW-DF2_zero_point_change_to_the_top_eV": -0.01, "rev-vdW-DF2_prefactor_over_the_top_at_300_°C_per_s": "5.0e+12", "log10_rate_constant_per_s": {"rev-vdW-DF2": [6.9, 8.0, 8.7], "r²SCAN+rVV10": [6.1, 7.3, 8.1], "optB88-vdW": [7.9, 8.8, 9.4], "RPBE": [7.2, 8.2, 8.9], "range": [1.8, 1.5, 1.3], "range_without_RPBE": [1.8, 1.5, 1.3]}}, "from_the_gas": {"about": "Of an ideal gas that is trapped at every collision, and then either leaves or takes this step, on 15 sites a nm².", "collisions_per_site_and_s_at_10_Pa": [6600.0, 6000.0, 5500.0], "log10_chance_per_collision": {"rev-vdW-DF2": [0.0, 0.0, 0.0], "r²SCAN+rVV10": [0.0, 0.0, 0.0], "optB88-vdW": [0.0, 0.0, 0.0], "RPBE": [-2.0, -2.7, -3.1], "range": [2.0, 2.7, 3.1], "range_without_RPBE": [0.0, 0.0, 0.0]}}}, "in_rev-vdW-DF2": {"apart": {"Al(N(CH3)2)2Cl*": "Al to 2 Al and 1 Rh; N to 1 Al (×2)", "Al(N(CH3)2)Cl*": "Al to 2 Al and 2 Rh; N to 1 Al", "N(CH3)2*": "N to 1 Al and 1 Rh"}, "along_the_path": {"before": {"eV_against_the_top_on_the_structures_mesh": -0.71, "parting_Al1–N15_Å": 1.99, "bonded": "Al to 2 Al and 1 Rh; N to 1 Al (×2)"}, "top": {"eV_against_the_top_on_the_structures_mesh": 0.0, "parting_Al1–N15_Å": 2.95, "bonded": "Al to 2 Al and 1 Rh; N to 1 Al (×2)"}, "after": {"eV_against_the_top_on_the_structures_mesh": -0.42, "parting_Al1–N15_Å": 3.58, "bonded": "Al to 2 Al and 2 Rh; N to 1 Al; N to 1 Al and 1 Rh"}}, "at_the_top": {"bonds_to_the_slab_Å": {"Al1–Rh(s)": [2.35], "Al1–Al(s)": [2.88, 3.04], "N6–Al(s)": [2.06], "N15–Al(s)": [1.9]}, "own_bonds_Å": {"Al1–N6": 1.95, "C2–N6": 1.48, "N6–C7": 1.48, "C11–N15": 1.46, "N15–C16": 1.46, "Al1–Cl20": 2.14}, "bader_charge_e": -0.31, "bader_charges_e": {"Al1": 2.05, "C2": 0.28, "N6": -1.49, "C7": 0.28, "C11": 0.31, "N15": -1.31, "C16": 0.32, "Cl20": -0.81}, "work_function_eV": {"clean": 5.05, "with_it": 4.53}, "d_band_centre_of_the_bonded_atoms_when_clean_eV": -1.61, "largest_move_of_a_slab_atom_Å": 0.39, "wavenumbers_cm-1": "143i 47 66 71 80 103 124 144 170 184 199 216 230 242 253 258 271 289 315 342 446 479 505 524 877 913 1017 1022 1061 1074 1088 1107 1121 1138 1204 1206 1374 1379 1387 1394 1407 1414 1423 1428 1432 1437 1448 1452 2809 2864 2885 2899 2903 2908 2936 2947 2958 2966 2968 2981", "structure_Å": "Al1 0.00 0.00 2.13; C2 0.06 2.75 3.07; H3 0.23 2.49 4.13; H4 -0.40 3.75 3.03; H5 1.03 2.81 2.55; N6 -0.81 1.75 2.42; C7 -2.09 1.68 3.17; H8 -2.75 0.92 2.73; H9 -2.62 2.65 3.11; H10 -1.91 1.42 4.22; C11 3.19 -1.73 2.81; H12 2.62 -1.81 3.75; H13 4.27 -1.83 3.04; H14 2.90 -2.58 2.16; N15 2.91 -0.46 2.13; C16 3.30 0.65 2.99; H17 3.10 1.62 2.49; H18 4.38 0.62 3.25; H19 2.73 0.63 3.94; Cl20 0.01 -0.97 4.04; Al(s) -1.07 2.03 0.39; Al(s) 2.40 -0.40 0.30; Rh(s) -0.17 -0.45 -0.17"}}, "notes": ["No barrier was sought between the gas and its adsorbed state."], "run_times": ["a search for a fragment's poses with the learned potential PET-MAD (84 atoms): 824 s on 16 vCPUs (Intel Xeon).", "a search for a step's saddles with the learned potential PET-MAD (84 atoms): 340 s on 16 vCPUs (Intel Xeon).", "rev-vdW-DF2 search for a saddle and its ends in our DFT code, with the learned potential PET-MAD choosing the steps, 2 runs (84 atoms): 352 to 503 s each on 16 vCPUs (AMD EPYC).", "rev-vdW-DF2 relaxation of a slab in our DFT code (64 atoms): 21 s on 16 vCPUs (AMD EPYC).", "rev-vdW-DF2 single point on a slab in our DFT code, with a search for lower electronic states, 3 runs (64 to 84 atoms): 12 to 189 s each on 16 vCPUs (AMD EPYC).", "r²SCAN+rVV10 single point on a slab in our DFT code, with a search for lower electronic states, 2 runs (64 to 84 atoms): 72 to 210 s each on 16 vCPUs (AMD EPYC, Intel Xeon).", "optB88-vdW single point on a slab in our DFT code, with a search for lower electronic states, 2 runs (64 to 84 atoms): 21 to 82 s each on 16 vCPUs (AMD EPYC, Intel Xeon).", "RPBE single point on a slab in our DFT code, with a search for lower electronic states, 2 runs (64 to 84 atoms): 18 to 65 s each on 16 vCPUs (AMD EPYC, Intel Xeon).", "searches for saddles and their ends with a learned potential, and not DFT (84 atoms): 14 s on one shared H100.", "rev-vdW-DF2 force constants of an adsorbate by finite differences in our DFT code, 4 runs (84 atoms): 351 to 1,294 s each on 16 vCPUs (AMD EPYC, Intel Xeon)."]}